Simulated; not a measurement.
{"formula": "TiTaTe4", "space_group": "P2/m", "property": "optical response and colour of a metal", "method": {"name": "r²SCAN+rVV10", "program": "dft", "known_error": "In our tests on 21 metals, its reflectance near 633 nm missed the measured one by 4 percentage points in the median, but by 19 to 28 in copper, TiN and AuAl₂, and in an earlier test by 38 in VN."}, "notes": ["The spectrum is that of independent particles, without local fields or spin–orbit coupling. The free electrons' damping isn't calculated, but taken as 0.1 eV. The transitions between bands are smeared by 0.1 eV, and their lifetimes, which would smooth peaks and dips, are left out.", "A reflectance is a flat surface's at normal incidence, and the colour is that of its mirror reflection in daylight. They and ε are means over polarisations. The film is free-standing and has that mean ε, and the sunlight is AM1.5G. The sphere is far smaller than the wavelength, and a value for a range is a mean over photon energy. The dip is the lowest clear local minimum from 390 to 750 nm, and its place is only rough.", "Local fields would change ε most for light polarised perpendicular to its layers.", "The lowest plasmon is taken as the first energy at which ε₁ rises through zero with an ε₂ under 2, or under 5 if that zero is sharp. The strongest peak of energy loss can lie far higher. Over 8 eV ε₁ often grazes zero, so the plasmon can be many eV wide, and another zero could have counted. Its energy hasn't been tested against measurement."], "caution": "The crystal's structure or ground state is in some doubt; see the notes after the results.", "structure": {"cell": {"a": 6.476, "b": 3.732, "c": 7.289, "beta": 107.3}, "sites": [["Ti", "1a", 0, 0, 0], ["Ta", "1e", 0.5, 0.5, 0], ["Te", "2m", 0.2458, 0, 0.747], ["Te", "2n", 0.2486, 0.5, 0.2507]], "relaxed_in": "r²SCAN+rVV10", "starting_structure": "a calculated one from the Alexandria database"}, "values": {"unscreened_plasma_energy_of_free_electrons_eV": 3.45, "least_unscreened_plasma_energy_over_polarisations_eV": 0.98, "polarisation_of_plasmon_and_onset": "in the direction in which the crystal conducts best", "lowest_plasmon_eV": 17.8, "interband_onset_eV": null, "reflectance_percent": {"450 nm": 31, "550 nm": 29, "633 nm": 31, "650 nm": 34}, "permittivity_at_633_nm": {"ε1": 3.7, "ε2": 4.9}, "dip_in_reflectance": {"wavelength_nm": 590, "reflectance_percent": 27}, "interband_ε2": {"0.5 eV": 22, "0.75 eV": 22, "1 eV": 16, "1.25 eV": 9.9, "1.5 eV": 8.3, "2 eV": 4.6, "3 eV": 7.3, "5 eV": 8.7}, "colour_CIELAB": {"L*": 61, "a*": 0, "b*": -4, "C*": 4}, "sunlight_absorbed_by_an_opaque_piece_percent": 57, "daylight_through_a_10_nm_film_percent": 55, "width_of_hyperbolic_range_eV": 0.23, "absorption_of_a_small_sphere_in_water_um2_per_um3": {"400 to 700 nm": 14, "700 to 1350 nm": 8.8}, "mean_interband_ε2_from_800_to_2500_nm": 15}, "ground_state": {"method": "r²SCAN+rVV10", "program": "dft", "energy_above_hull_meV_per_atom": 24, "magnetic_order": "none"}, "notes_on_the_results": {"notes": ["The free electrons' plasma energy is 3.45 eV (4.3 along a, 4.0 along b and 1.0 perpendicular to the ab plane). The plasmon is given for light polarised in the direction in which the crystal conducts best. That polarisation's ε₁ first rises through zero at 1.94 eV, but with an ε₂ of 5.7 that is too damped to count as a plasmon. The lowest zero that is sharp, or has little loss, is the plasmon at 17.80 eV.", "Up to 8 eV, the mean ε₂ of the transitions between bands has a local peak of 12 at 3.8 eV. For light polarised in the direction in which the crystal conducts best, the ε₂ of the transitions between bands is already over 1 at 0.3 eV, the lowest energy that is looked at, so no onset is given. A clear window, in which it stays under 1 just above the plasmon, is looked for only where the plasmon lies under 5 eV.", "At 633 nm, depending on the polarisation, the reflectance runs from 30 to 32%, a contrast of 2 points.", "Between 0.5 and 5 eV, a small sphere of it in water absorbs with its most prominent peak at 1.88 eV, where its cross-section for each volume is 20 μm² per μm³ and ε is −1.2 + 5.8i for the polarisation that absorbs most. By 5 eV that cross-section has risen further, to 53. The sphere's plasmon needs ε₁ near −3.5 and a small ε₂.", "From 0.3 eV, the lowest energy that is looked at, to 0.53 eV the crystal is hyperbolic: ε₁ is negative for one polarisation and positive for another, and in both larger in size than ε₂. The loss matters least at 0.35 eV, where ε is −109 + 62i along a and 8.7 + 4.5i perpendicular to the ab plane. Its upper end is set by the negative ε₁, and just beyond it ε is −41 + 42i along b.", "The remaining notes are on the crystal's structure and ground state.", "Another structure of this formula, one from the Materials Project in space group P-3m1, lies 5 meV per atom below the crystal."]}, "run_times": {"this_property": ["r²SCAN+rVV10 single point with independent-particle optics (6 atoms, 360 k-points, 180-point k-mesh for the optics, 103 bands, k·p interpolation between the k-points): 2.6 min on 4 vCPUs (Intel Xeon)."]}}